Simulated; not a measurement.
{"formula": "In2GaBi2", "space_group": "Ibam", "property": "orbital make-up of the electronic states", "method": {"name": "r²SCAN+rVV10, with Löwdin's projections of the states", "program": "our DFT code", "known_error": "In our tests on 61 crystals, our DFT code and VASP agreed within 0.05 eV on a centre and 1 point on a share nine times in ten, but another choice of orbitals often changes a share by 10 to 60% of itself, and typically moves a centre by 0.1 eV, or by 0.3 for an early metal's d and 0.7 for a metal's p."}, "notes": ["Our DFT code projects the states on free atoms' orbitals, made orthogonal by Löwdin's method, and our own script averages over energy, so counts and shares are approximate.", "A shell's centre is the mean energy of the middle 80% of its filled states, over all its element's atoms, and its marks are the means around their 10% and 90% points. Its count includes its share of the bonds, so a formally empty shell has one too.", "Energies are from the Fermi level, and states are counted down to −17 eV. A shell may have gaps between its marks, so its centre is a mean and needn't be a level. Weight in a distant band can pull a mark far out, and the centre too.", "Densities of states are of both spins, and are converged to about 5%, except beside narrow peaks and in dips. Those at the Fermi level are averaged over about 0.1 eV, so beside a steep edge they take in its tail.", "The rest of the states lies in shells that aren't named, such as most elements' outer s, or in no orbital, as between the atoms.", "These states are calculated without spin–orbit coupling, which would split Bi 6p and In 5p."], "structure": {"cell": {"a": 6.658, "b": 14.649, "c": 5.402}, "sites": [["In", "8j", 0.1357, 0.4124, 0], ["Ga", "4a", 0, 0, 0.25], ["Bi", "8j", 0.183, 0.1881, 0]], "relaxed_in": "r²SCAN+rVV10", "starting_structure": "a calculated one from the Alexandria database"}, "values": {"filled_shells": {"In 5s": {"electrons_per_atom": 1.3, "centre_eV": -4.68, "lower_mark_eV": -8.2, "upper_mark_eV": -1.1}, "In 5p": {"electrons_per_atom": 1.7, "centre_eV": null, "lower_mark_eV": null, "upper_mark_eV": -0.7}, "Ga 4s": {"electrons_per_atom": 1.3, "centre_eV": -5.48, "lower_mark_eV": -9.0, "upper_mark_eV": -1.1}, "Ga 4p": {"electrons_per_atom": 1.9, "centre_eV": -3.95, "lower_mark_eV": null, "upper_mark_eV": -0.7}, "Bi 6s": {"electrons_per_atom": 1.8, "centre_eV": -10.64, "lower_mark_eV": -12.5, "upper_mark_eV": -4.8}, "Bi 6p": {"electrons_per_atom": 3.0, "centre_eV": -2.7, "lower_mark_eV": -6.8, "upper_mark_eV": -0.5}}, "states_at_the_fermi_level_per_eV_per_atom": 0.47, "mean_states_per_eV_per_atom_in_ranges_from_the_fermi_level": {"−1.5 to 0 eV": 0.51, "−0.3 to 0 eV": 0.48, "0 to 0.3 eV": 0.48, "0 to 1.5 eV": 0.48}, "shares_at_the_fermi_level_percent": {"Bi 6p": 45, "In 5p": 21, "Ga 4p": 12, "In 5s": 11, "Ga 4s": 5, "Bi 6s": 3, "the rest": 3}, "states_at_the_fermi_level_per_eV_per_atom_of_its_element": {"In 5s": 0.12, "In 5p": 0.25, "Ga 4s": 0.12, "Ga 4p": 0.27, "Bi 6s": 0.039, "Bi 6p": 0.53}}, "ground_state": {"method": "r²SCAN+rVV10", "program": "our DFT code", "energy_above_hull_meV_per_atom": 121, "magnetic_order": "none"}, "notes_on_the_results": {"notes": ["Part of In 5p lies far down, among the s bands, which pull its lower mark down to −10.7 eV, and can pull its centre too, which comes out at −4.00 eV, so neither is given as a value.", "Part of Ga 4p lies far down, among the s bands, which pull its lower mark down to −9.7 eV, so that isn't given as a value.", "Within 1.5 eV of the Fermi level the density of states, per eV and atom and averaged over about 0.1 eV, is highest (0.57) at −1.35 eV. Within 1.5 eV of the Fermi level it is lowest (0.39) at +0.75 eV.", "The remaining notes are on the crystal's structure and ground state.", "Started from a learned potential's guess instead, DFT relaxes the crystal into another form, with space group Ibam and 29.25 Å³ per atom, which is 20 meV per atom lower, and which the energy above the hull doesn't count."]}, "run_times": {"this_property": ["Our DFT code, r²SCAN+rVV10 single point with density of states (10 atoms, 7×7×7 k-mesh, 13×13×13 k-mesh for the density of states): 50 s on 16 vCPUs (AMD EPYC)."]}}